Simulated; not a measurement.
{"formula": "NaFe3Cl9", "space_group": "Cc", "property": "magnetic ordering temperature, exchange couplings and magnons", "method": {"name": "r²SCAN+U+rVV10 (U = 2.5 eV on Fe) fit to collinear orders' energies, with a classical Monte Carlo", "program": "The DFT code and UppASD 6.0.2", "known_error": "On oxides and fluorides with a U it was mostly too low, and came within a quarter of the measured ordering temperature for 7 of 9 in our first test but only 1 of 11 in a second, where it gave 0.1 to 2 times the measured one, and it was far too high for a ferromagnetic iodide."}, "notes": ["These values belong to the calculated collinear order, which may well not be the real one, and another order would have others.", "The couplings are from the energies of collinear orders, with the relaxed crystal held. 22 runs were made, in cells of up to 52 atoms. The k-meshes have 8 to 16 points.", "The model leaves out anisotropy, which can hold a collinear order against a small gain.", "The Curie–Weiss temperature is much rougher than an ordering temperature, and can have the wrong sign where couplings compete.", "A coupling's neighbours are the number of such pairs that an atom of its first site has, on average.", "With a U the couplings and magnons may still be too strong. Classical spins order too low, which can hide that in the temperature.", "An element's sites are numbered as they come in the structure.", "The remaining notes are on the crystal's structure and ground state.", "In our tests on five chlorides and bromides, the gap in r²SCAN with a U was up to 1.5 eV too narrow.", "r²SCAN+U+rVV10 can choose the wrong magnetic order, or give one to a crystal that really has none."], "caution": "Some of these results are doubtful; see the notes after them.", "structure": {"cell": {"a": 17.025, "b": 9.053, "c": 12.972, "beta": 133.67}, "sites": [["Na", "4a", 0, 0.218, 0], ["Fe", "4a", 0.1344, 0.4181, 0.8122], ["Fe", "4a", 0.2555, 0.0971, 0.7597], ["Fe", "4a", 0.3712, 0.404, 0.6839], ["Cl", "4a", 0.0259, 0.2935, 0.8141], ["Cl", "4a", 0.0551, 0.4802, 0.5972], ["Cl", "4a", 0.093, 0.1033, 0.5486], ["Cl", "4a", 0.1937, 0.3788, 0.4425], ["Cl", "4a", 0.2827, 0.2689, 0.9144], ["Cl", "4a", 0.2886, 0.1161, 0.3581], ["Cl", "4a", 0.3281, 0.4364, 0.269], ["Cl", "4a", 0.3748, 0.1474, 0.7431], ["Cl", "4a", 0.5043, 0.4078, 0.6893]], "relaxed_in": "r²SCAN+U+rVV10 (U = 2.5 eV on Fe)", "starting_structure": "a calculated one from the Alexandria database"}, "values": {"neel_temperature_K": null, "mean_field_temperature_K": null, "curie_weiss_temperature_K": -144, "model_keeps_the_order": false, "magnon_bandwidth_meV": null, "mean_spins_with_what_they_induce_μB": {"Fe1": 5.0, "Fe2": 5.0, "Fe3": 4.0}, "chief_couplings": [{"pair": "Fe1–Fe2", "distance_Å": 3.89, "neighbours": 1, "spins": "opposed", "J_meV": -25.5}, {"pair": "Fe1–Fe2", "distance_Å": 6.67, "neighbours": 1, "spins": "opposed", "J_meV": -1.1}, {"pair": "Fe2–Fe3", "distance_Å": 3.9, "neighbours": 1, "spins": "opposed", "J_meV": -16.4}, {"pair": "Fe2–Fe3", "distance_Å": 5.58, "neighbours": 1, "spins": "parallel", "J_meV": -1.5}, {"pair": "Fe2–Fe3", "distance_Å": 6.3, "neighbours": 1, "spins": "parallel", "J_meV": 1.3}, {"pair": "Fe2–Fe3", "distance_Å": 6.3, "neighbours": 1, "spins": "parallel", "J_meV": -0.8}, {"pair": "Fe1–Fe3", "distance_Å": 3.9, "neighbours": 1, "spins": "opposed", "J_meV": -10.5}, {"pair": "Fe1–Fe1", "distance_Å": 6.65, "neighbours": 2, "spins": "opposed", "J_meV": -0.36}]}, "ground_state": {"method": "r²SCAN+U+rVV10", "program": "dft", "energy_above_hull_meV_per_atom": 100, "magnetic_order": "antiferromagnetic"}, "notes_on_the_results": {"notes": ["They are fitted to E = −Σ J e·e over pairs of unit vectors, so a positive J favours parallel spins. There are 16 couplings, out to 6.7 Å, which take in those of longer bonds. Of the couplings, 8 are too small to tell from none, and taken as none. The fit has no separate term for one bond within that reach, at 6.68 Å, so its coupling is either missing or taken in by others. The fit misses the energies by 0.24 meV per spin, where those energies span 37 meV per spin. With only 7 of the couplings it misses by 0.42, so the others may be standing in for something else, and the results are rough.", "All of one atom's couplings add up to: Fe1 +37.8, Fe2 +42.0, Fe3 +25.9 meV. In such a sum each counts as positive where it favours this order. In the model, parallel spins lie 36 meV per spin above this order, with the structure held.", "Cooled in UppASD, the model ends in another collinear order, 1.0 meV per spin below this order. That gain is 5.4% of the cooled state's energy. In that state the Fe2–Fe3 pairs at 5.58 Å that are parallel in this order have a mean cosine of −1.00.", "In a classical Monte Carlo (UppASD) the cooled state orders at 46 K, against 147 K in mean field. Since that state isn't the collinear order that was calculated, neither of its temperatures is given as a value.", "With the same couplings, quantum spins that all had one S would have mean-field and Curie–Weiss temperatures (S + 1)/S times as large as these classical ones. But the model's moments differ in size, and if the real spins do too, no such factor holds.", "The remaining notes are on the crystal's structure and ground state.", "The crystal's relaxation moved far from the starting structure."]}, "run_times": {"this_property": ["r²SCAN+U+rVV10 single point, 22 runs (spin-polarised): from 28 s (26 atoms, 16 k-points) to 2.4 min (52 atoms, 8 k-points) on 16 vCPUs (Intel Xeon), summing to 21 min.", "UppASD, classical Heisenberg Monte Carlo temperature scan with the model's ground state (6 spins and 16 couplings per cell, supercells of some thousands of spins): 39 s on 16 vCPUs (AMD EPYC).", "Together these used 5.8 vCPU-hours."]}}